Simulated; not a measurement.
{"formula": "CdCrPuO6", "space_group": "P-31c", "property": "magnetic ground state among collinear orders", "method": {"name": "r²SCAN", "program": "dft", "known_error": "On compounds of Ce, Yb and the actinides in our tests, it told rightly whether a magnet has a net moment or is an antiferromagnet in 29 of 41, and gave moments to 30 of 43 that have no magnetic order."}, "notes": ["The moments are spins alone, and a site's is that within a sphere whose radius is about 0.4 of its atom's shortest bond.", "The values with spin–orbit coupling rest on a further run, with no atom moved and the spins started along c. All the others leave it out. A small change in an actinide's spin doesn't show that the coupling matters little.", "A partly filled 5f shell has several states in r²SCAN, and a calculation can end in one that is up to 0.1 eV per atom above the lowest, with another gap and another ranking of the magnetic orders.", "The moments on plutonium are the spins alone, without the orbital moment, which opposes the spin and is usually as large or larger. The real moments on plutonium, and their order, may be quite different, or they may vanish.", "r²SCAN puts the filled 5f levels of plutonium too high and the empty ones too low, so the real gap may be much wider than r²SCAN's, as it was by 1.5 to 2 eV in our tests of three dioxides."], "caution": "Some of these results are doubtful; see the notes after them.", "structure": {"cell": {"a": 5.226, "c": 9.595}, "sites": [["Cd", "2b", 0, 0, 0], ["Cr", "2c", "1/3", "2/3", 0.25], ["Pu", "2d", "2/3", "1/3", 0.25], ["O", "12i", 0.0107, 0.364, 0.1396]], "relaxed_in": "r²SCAN", "starting_structure": "a calculated one from the Alexandria database"}, "values": {"magnetic_order": "ferromagnetic", "kind_of_order_is_decided_in_this_method": true, "net_moment_μB_per_formula_unit": 4.0, "magnetisation_T": 0.41, "site_moments_μB": {"Cr": 2.11, "Pu": 1.68, "O": -0.09}, "with_spin_orbit": {"sizes_of_spin_moments_μB": {"Cr": 2.12, "Pu": 1.49}, "net_spin_moment_μB_per_formula_unit": 3.91}, "without_it_on_the_same_k_points": {"sizes_of_spin_moments_μB": {"Cr": 2.11, "Pu": 1.68}, "net_spin_moment_μB_per_formula_unit": 4.0}, "list_of_orders": [{"order": "parallel spins", "energy_meV_per_magnetic_atom": 0}, {"order": "spins opposed in none of the Cr–Pu pairs at 3.02 Å, half at 4.80 Å and none at 6.03 Å", "energy_meV_per_magnetic_atom": 1.8}, {"order": "spins opposed in none of the Cr–Pu pairs at 3.02 Å, all at 4.80 Å and none at 6.03 Å", "energy_meV_per_magnetic_atom": 3.6}, {"order": "spins opposed in 1/3 of the Cr–Pu pairs at 3.02 Å, none at 4.80 Å and 2/3 at 6.03 Å", "energy_meV_per_magnetic_atom": 39}, {"order": "spins opposed in all of the Cr–Pu pairs at 3.02 Å, half at 4.80 Å and all at 6.03 Å (0.7 μB on Pu)", "energy_meV_per_magnetic_atom": 93}]}, "ground_state": {"method": "r²SCAN", "program": "dft", "energy_above_hull_meV_per_atom": 192}, "notes_on_the_results": {"notes": ["By their coarse meshes of k-points, the list's energies can be several meV off.", "This is the lowest state found from 16 collinear starts. The list's distances and energies, per Cr or Pu atom, are from rougher runs with fewer k-points, on the structure relaxed from parallel spins. With the full k-points, and relaxed only where that promised a gain, the best other state lies 1.8 meV per Cr or Pu atom higher. The list leaves out further states, from +40 up."]}}